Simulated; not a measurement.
{"formula": "CsK2Ho(PO4)2", "space_group": "P-3m1", "property": "point defect", "of": {"defect": "K on Cs's site"}, "method": {"name": "r²SCAN supercell at one k-point, searched from several starting structures in PBEsol, corrected for its size, and set against HSE06's band edges", "program": "VASP 6.6.1, with our DFT code for the band edges and the permittivity, and pydefect 0.10.1 for the correction"}, "notes": ["Charges from +2 to −2 were calculated, in a supercell of 56 atoms whose images lie 9.8 Å apart. There, at one mean-value k-point, away from Γ, VASP relaxed 19 defect structures with PBEsol, and then, with r²SCAN, the best at each charge that the defect held. A relaxation stops, often at its first step in the second functional, once it is predicted to gain under 4 meV more in the first or 8 meV in the second, and that gain is counted. One that runs out of steps may have up to 50 meV left. The size correction (after Kumagai and Oba) uses a static permittivity of 8.0 to 8.7 by axis.", "Aligned by the mean electrostatic potential, HSE06's valence-band top lies 0.81 eV below r²SCAN's, and its conduction-band bottom 0.18 eV above r²SCAN's, whose gap is 5.81 eV with the supercell's settings. The 4f electrons of Ho are held in the core, so any band edge, level or trapping that they would bring is left out. Unless it is said below, a deep level stays put while those edges move, so its depth changes by that edge's shift.", "O₂ is taken as no richer than at 1000 K and 1 bar, and all else is at 0 K.", "The remaining notes are on the crystal's structure and ground state.", "Ho is calculated as trivalent, with its 4f electrons held in the core, so their moment and levels are left out. Its PAW file is pslibrary's, regenerated with an added f projector that was set by agreement with VASP.", "The gap in r²SCAN is usually too narrow, but the 4f levels that are left out, above all Pr's and Tb's, can really lie inside a wide gap, and make the real one narrower still."], "caution": "Some of these results are doubtful; see the notes after them.", "values": {"host_band_gap_eV": 6.8, "stable_charges": [0], "transition_levels": [], "formation_energy_with_fermi_level_at_valence_band_top_eV": {"0": 0.35, "-1": 7.73}, "formation_energy_with_fermi_level_in_mid_gap_eV": 0.35, "growth_for_these_energies": {"favours_the_defect": "most", "chemical_potentials_from_elements_at_0_K_eV": {"K": -1.44, "Cs": -1.37}, "in_equilibrium_with": ["solid K₃Ho(PO₄)₂ from the Materials Project"]}, "opposite_growth": {"chemical_potentials_from_elements_at_0_K_eV": {"K": -0.98, "Cs": -0.75}, "in_equilibrium_with": ["solid Cs₃Ho(PO₄)₂ (structure by analogy)"], "adds_to_formation_energy_eV": 0.16}}, "structure": {"cell": {"a": 5.651, "c": 7.955}, "sites": [["Cs", "1a", 0, 0, 0], ["K", "2d", "1/3", "2/3", 0.254], ["Ho", "1b", 0, 0, 0.5], ["P", "2d", "1/3", "2/3", 0.7313], ["O", "2d", "1/3", "2/3", 0.9214], ["O", "6i", 0.1849, 0.8151, 0.6624]], "relaxed_in": "r²SCAN", "starting_structure": "a measured one from the Crystallography Open Database"}, "ground_state": {"method": "r²SCAN", "program": "our DFT code", "energy_above_hull_meV_per_atom": 0, "magnetic_order_without_4f_moments": "none"}, "notes_on_the_results": {"notes": ["At a charge of 0, it has 12 O at 3.01 to 3.61 Å, 5 P at 3.67 to 4.03 Å and 6 K at 3.68 to 4.02 Å, where Cs had 12 O at 3.24 to 3.32 Å, 6 K at 3.84 Å and 6 P at 3.90 Å (of which 1 P is now 4.12 Å away), and lies 0.3 Å off the site. At a charge of +1 the defect has the localised hole. 70% of its orbital is on one O, with 19% on another O nearby. The first O's bond to P, of 1.51 Å, lengthens by 0.07 Å, its 2 bonds to K, of 2.71 to 3.01 Å, lengthen by between 0.20 and 0.52 Å, and its 2 bonds to Cs, of 3.35 Å, lengthen by 0.17 Å.", "The following capture's numbers are only for information, and aren't settled, since the energy of one of its two charges isn't. At a charge of +1 the defect can capture an electron from the conduction-band bottom, which frees 5.67 eV. The atoms then move, by 4.9 amu^½ Å in mass-weighted distance, and give 1.39 eV to phonons, so the emission peaks at 4.28 eV. Of that relaxation, 0.48 eV is the correction for the cell's size, mostly for the ions' polarisation beyond it. The motion and its forces are only those within the cell. By the forces that set off that motion, the phonons' mean energy is 80 meV, and so the Huang–Rhys factor is 17. That makes the band 0.79 eV wide at half its height in the cold, and 0.82 eV at 300 K. The two states' parabolas cross 3.3 eV up, which is the classical barrier to capture without light. Any error in HSE06's gap passes into these energies.", "A hole traps itself beside it by 1.13 eV, and in the perfect crystal by 1.04 eV, so the defect hardly binds it, and the energy and levels at a charge of +1 aren't counted.", "These numbers aren't settled, and are only for information. With the Fermi level at the valence-band top, the formation energy came out at −0.78 eV at a charge of +1. A localised carrier's energy is from an orbital of the distorted cell without it, and moves with its band edge from r²SCAN to HSE06. Counted from the valence-band top, the runs put the level (+1/0) at 1.13 eV.", "With the Fermi level at the valence-band top, the formation energy is 15.46 eV at a charge of −2. By these runs that charge is never stable, and in a larger cell the defect may not keep it.", "At a charge of −1, where it isn't stable, the last carriers may be the band's own, which only so small a cell holds near the defect. An electron that might trap itself beside it wasn't sought. Only the nearest neighbours are listed, so longer bonds may be left out. HSE06 often makes so wide a gap too narrow, by a few tenths of an eV or, in the widest, by over 2 eV, so levels may lie further from one edge or both than is given, and one just inside the true gap may be missed. The edges' error also passes into the formation energies of charged states, and of those with a shallow or localised carrier."], "on_the_method": {"known_error": "This sort of defect wasn't checked systematically, but donors' levels deeper than 0.1 eV were 0.4 eV from measured ones on average, and anion vacancies' 0.6 eV; formation energies were 0.5 eV off for Schottky and Frenkel pairs, nearly all in halides, and a like calculation of neutral oxygen vacancies was 0.8 eV off."}}, "run_times": {"this_property": ["Our DFT code, r²SCAN single point (14 atoms, 48 k-points): 7 s on 4 vCPUs (AMD EPYC).", "Our DFT code, HSE06 single point with band energies (14 atoms, 36 k-points, bands at 1 k-point): 33 s on 16 vCPUs (AMD EPYC).", "Our DFT code, r²SCAN single point with band energies (14 atoms, 100 k-points, bands at 4 k-points): 12 s on 4 vCPUs (AMD EPYC).", "Our DFT code, r²SCAN DFPT Γ-point phonons, permittivity and Born charges with their ground state (14 atoms, 48 k-points): 2.5 min on 16 vCPUs (AMD EPYC).", "pydefect, finite-size charge corrections, 32 runs: 2 to 4 s each on 4 vCPUs (AMD EPYC), summing to 82 s.", "Its runs, timed or not, include those on the perfect crystal, and any on an element, but not those behind its hull of competing phases."]}}